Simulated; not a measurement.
{"formula": "Al2CS", "space_group": "P-4m2", "property": "point defect", "of": {"defect": "F on S's site"}, "method": {"name": "r²SCAN supercell at one k-point, searched from several starting structures in PBEsol, corrected for its size, and set against HSE06's band edges", "program": "VASP 6.6.1, with our DFT code for the band edges and the permittivity, and pydefect 0.10.1 for the correction"}, "notes": ["Charges from +1 to −1 were calculated, in a supercell of 64 atoms whose images lie 10.3 Å apart. There, at one mean-value k-point, away from Γ, VASP relaxed ten defect structures with PBEsol, and then, with r²SCAN, the best at each charge that the defect held. A relaxation stops, often at its first step in the second functional, once it is predicted to gain under 4 meV more in the first or 8 meV in the second, and that gain is counted. One that runs out of steps may have up to 50 meV left. The size correction (after Kumagai and Oba) uses a static permittivity of 9.4 to 11.0 by axis.", "Aligned by the mean electrostatic potential, HSE06's valence-band top lies 0.46 eV below r²SCAN's, and its conduction-band bottom 0.08 eV below r²SCAN's, whose gap is 0.80 eV with the supercell's settings. Unless it is said below, a deep level stays put while those edges move, so its depth changes by that edge's shift.", "Only the nearest neighbours are listed, so longer bonds may be left out."], "caution": "Some of these results are doubtful; see the notes after them.", "structure": {"cell": {"a": 3.443, "c": 5.131}, "sites": [["Al", "2g", 0, 0.5, 0.1885], ["C", "1a", 0, 0, 0], ["S", "1c", 0.5, 0.5, 0.5]], "relaxed_in": "r²SCAN", "starting_structure": "a calculated one from the Open Quantum Materials Database"}, "values": {"host_band_gap_eV": 1.19, "stable_charges": [1, 0], "transition_levels": [{"charges": "+1/0", "above_valence_band_eV": 1.15, "below_conduction_band_eV": 0.04, "kind": "shallow donor"}], "formation_energy_with_fermi_level_at_valence_band_top_eV": {"+1": -0.17, "0": 0.97}, "formation_energy_with_fermi_level_in_mid_gap_eV": 0.42, "growth_for_these_energies": {"favours_the_defect": "most", "chemical_potentials_from_elements_at_0_K_eV": {"F": -5.16, "S": -2.27}, "in_equilibrium_with": ["the phases into which the crystal would decompose, in its place", "elemental Al", "solid Al₄C₃ from the Materials Project", "solid Al₄CS₄ from our own calculations", "solid AlF₃ from the Materials Project"]}}, "ground_state": {"method": "r²SCAN", "program": "our DFT code", "energy_above_hull_meV_per_atom": 48, "magnetic_order": "none"}, "notes_on_the_results": {"notes": ["The level (+1/0) is shallow: no deeper state of its electron was found by a search that began in PBEsol, and a hydrogen-like model with a calculated band mass of 0.28 free-electron masses binds it by roughly 0.039 eV.", "At a charge of +1, it has 2 Al at 1.91 Å, where S had 4 Al at 2.35 Å (of which 2 Al are now 2.99 Å away), and lies 0.6 Å off the site.", "These energies put the crystal 25 meV per atom above its competing phases of other formulas, which is within the functional's error, so it is taken as level with them, which narrows the chemical potentials' range or fixes them.", "At a charge of −1 the extra electrons spread widely from each of the search's usual starting structures that settled in PBEsol, whose conduction band lies too low. So three distorted starting structures were relaxed again at a k-point where that band lies 1.23 eV higher. None gave a settled structure with those electrons localised in the gap. A DX centre isn't ruled out.", "F₂ is taken as no richer than at 1000 K and 1 bar, and all else is at 0 K. With the Fermi level less than 0.17 eV above the valence-band top its energy is below zero, so it would form until it had pushed the Fermi level back.", "The remaining notes are on the crystal's structure and ground state.", "The crystal lies 48 meV per atom above another structure of this formula, one from OQMD in space group I-42d.", "At its size, the gap in r²SCAN is typically 20 to 40% too narrow, by our tests, and can be under half the real one."], "on_the_method": {"known_error": "Twenty donors' levels were 0.15 eV from measured ones on average, but the seven deeper than 0.1 eV were 0.4 off and the worst 1.4; formation energies were 0.5 eV off for Schottky and Frenkel pairs, nearly all in halides, and a like calculation of neutral oxygen vacancies was 0.8 eV off."}}, "run_times": {"this_property": ["Our DFT code, r²SCAN single point (4 atoms, 150 k-points): 5 s on 4 vCPUs (Intel Xeon).", "Our DFT code, HSE06 single point with band energies (4 atoms, 256 k-points, bands at 1 k-point): 13 s on 16 vCPUs (Intel Xeon).", "Our DFT code, r²SCAN single point with band energies (4 atoms, 432 k-points, bands at 4 k-points): 8 s on 4 vCPUs (Intel Xeon).", "Our DFT code, r²SCAN DFPT Γ-point phonons, permittivity and Born charges with their ground state (4 atoms, 256 k-points, further k-points of its own for the field's response): 20 s on 4 vCPUs (AMD EPYC).", "pydefect, finite-size charge corrections, 8 runs: 2 to 3 s each on 4 vCPUs, summing to 19 s.", "Its runs, timed or not, include those on the perfect crystal, and any on an element, but not those behind its hull of competing phases."]}}